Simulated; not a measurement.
{"formula": "Cs8I3Br5", "space_group": "R-3m", "property": "electric field gradients and quadrupole couplings", "method": {"name": "r²SCAN+rVV10", "program": "dft", "known_error": "In our tests on 74 crystals, 83 quadrupole couplings of various elements lay typically 10% from the measured ones, and within 25% four times in five, though small ones can be far off."}, "notes": ["The gradients are for atoms at rest. Vzz is the tensor's principal value of largest size. A coupling is the size of eQVzz/h, for the isotope's tabulated quadrupole moment Q (Stone, IAEA, INDC(NDS)-0833, 2021). A site's number counts its element's sites in the structure's order.", "Spin–orbit coupling is left out, which can move the gradients at and beside I. In our tests it moved some heavy elements' by next to nothing, and Bi's in Bi₂Se₃ by over half.", "The remaining notes are on the crystal's structure and ground state.", "The gap of a halide in r²SCAN+rVV10 is typically 25 to 35% too narrow, by our tests.", "With spin–orbit coupling a gap in r²SCAN+rVV10 is usually too narrow, so it needn't be nearer the real one than the gap without."], "caution": "Some of these results are doubtful; see the notes after them.", "values": {"sites": {"Cs1": {"Vzz_1e21_V_per_m2": 0.33, "asymmetry": 0.0, "isotope": "133Cs", "quadrupole_coupling_size_MHz": 0.027, "highest_NQR_line_MHz": 0.006}, "Cs2": {"Vzz_1e21_V_per_m2": 0.83, "asymmetry": 0.38, "isotope": "133Cs", "quadrupole_coupling_size_MHz": 0.069, "highest_NQR_line_MHz": 0.015}, "I": {"Vzz_1e21_V_per_m2": 1.14, "asymmetry": 0.9, "isotope": "127I", "quadrupole_coupling_size_MHz": 18.9, "highest_NQR_line_MHz": 5.09}, "Br1": {"Vzz_1e21_V_per_m2": -0.95, "asymmetry": 0.0, "Vzz_axis": "along c", "isotope": "79Br", "quadrupole_coupling_size_MHz": 7.07, "highest_NQR_line_MHz": 3.53}, "Br2": {"Vzz_1e21_V_per_m2": 0.99, "asymmetry": 0.0, "Vzz_axis": "along c", "isotope": "79Br", "quadrupole_coupling_size_MHz": 7.38, "highest_NQR_line_MHz": 3.69}, "Br3": {"Vzz_1e21_V_per_m2": 0.58, "asymmetry": 0.97, "Vzz_axis": "at 43° to its shortest bond (to Cs)", "isotope": "79Br", "quadrupole_coupling_size_MHz": 4.35, "highest_NQR_line_MHz": 2.49}}}, "structure": {"cell": {"a": 10.455, "c": 25.61}, "sites": [["Cs", "6c", 0, 0, 0.2562], ["Cs", "18h", 0.1627, 0.8373, 0.5873], ["I", "9d", 0.5, 0, 0.5], ["Br", "3a", 0, 0, 0], ["Br", "3b", 0, 0, 0.5], ["Br", "9e", 0.5, 0, 0]], "relaxed_in": "r²SCAN+rVV10", "starting_structure": "a calculated one from the Alexandria database"}, "ground_state": {"method": "r²SCAN+rVV10", "program": "dft", "energy_above_hull_meV_per_atom": 47, "magnetic_order": "none"}, "notes_on_the_results": {"notes": ["By Löwdin's projections, Br1's p orbital along the axis of Vzz holds 1.84 electrons, and the two across it 1.83 each on average; Br2's p orbital along the axis of Vzz holds 1.82 electrons, and the two across it 1.83 each on average; Br3's p orbital along the axis of Vzz holds 1.81 electrons, and the two across it 1.82 each on average. These counts move charge from anions to cations, so they compare only between sites with like neighbours, and to about 0.03 electron. In our tests an imbalance of under 0.2 electron followed the gradient poorly.", "Where the asymmetry is near 1, Vzz's sign and axis say little."]}, "run_times": {"this_property": ["r²SCAN+rVV10 single point with electric field gradients (16 atoms, 4×4×4 k-mesh): 15 s on 16 vCPUs (Intel Xeon).", "r²SCAN+rVV10 single point (16 atoms, 4×4×4 k-mesh): 24 s on 16 vCPUs (Intel Xeon).", "Together these used 10 vCPU-minutes."]}}